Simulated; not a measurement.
{"formula": "Ti3Mn2Al", "space_group": "P4/mmm", "property": "magnetic ground state among collinear orders", "method": {"name": "r²SCAN", "program": "dft", "known_error": "On metals of V to Ni other than oxides and halides in our tests, it told rightly whether a magnet has a net moment or is an antiferromagnet in 82 of 96, made strong magnets' net moments 14% too large on average, and gave moments to 13 of 22 that have no magnetic order. Its competing phases and elements may have used one too. Put on one zero, their energies agreed within 0.13 meV per atom in nine of ten, but about one magnetic run in fifty ended in another state."}, "values": {"magnetic_order": "none", "kind_of_order_is_decided_in_this_method": true, "net_moment_μB_per_formula_unit": 0.0}, "structure": {"cell": {"a": 3.039, "c": 9.152}, "sites": [["Ti", "1a", 0, 0, 0], ["Ti", "2g", 0, 0, 0.308], ["Mn", "2h", 0.5, 0.5, 0.1681], ["Al", "1d", 0.5, 0.5, 0.5]], "relaxed_in": "r²SCAN", "starting_structure": "a calculated one from the Open Quantum Materials Database"}, "ground_state": {"method": "r²SCAN", "program": "dft", "energy_above_hull_meV_per_atom": 38}, "notes_on_the_results": {"notes": ["No lower state came from starting with parallel or opposed spins. The first, coarse run had moments, which died in the relaxation."]}}